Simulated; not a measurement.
{"formula": "TaIr7", "space_group": "Fm-3m", "property": "phonon spectrum", "method": {"name": "harmonic phonons by finite displacements in r²SCAN", "program": "The DFT code for the forces and phonopy 4.13 for the interpolation, with our own scripts for the force constants and sums", "known_error": "In our tests on crystals that r²SCAN makes metals without moments, the entropy at 298 K was typically 2% from the measured one and at worst 13% too low (13 crystals), the highest optical frequency at Γ, without any longitudinal shift, typically 4% and at worst 14% (14), and the zone's boundary wasn't tested."}, "notes": ["The force constants are from frozen waves at 3 distinct wavevectors, on a superlattice that is at least 10 Å across.", "The electrons are smeared by 0.15 eV, which weakens any anomaly that comes from the Fermi surface.", "The sums over the modes are given whether or not the crystal survives to each temperature, and leave out anharmonicity, thermal expansion and the electrons' part.", "The k-points can move a metal's low modes far: in our tests a denser mesh raised one by half in one metal, and made a large imaginary one real in another.", "An instability that the Fermi surface causes between the calculated wavevectors could be missed, as could a weak one to a uniform strain.", "The Debye temperature is that of a Debye spectrum with the same mean frequency, and can lie far from the usual one, which rests on the sound waves.", "The dispersion's lines are in the reciprocal axes of the conventional cell, and run from Γ up to the wave that doubles the primitive cell. A point with * is interpolated, which is least sure for the lowest branches, and can make a real mode imaginary.", "The values leave out spin–orbit coupling."], "values": {"has_imaginary_modes": false, "highest_frequency_cm-1": 205, "optical_frequencies_at_gamma_cm-1": [101, 101, 101, 105, 105, 105, 120, 120, 122, 122, 122, 136, 136, 136, 179, 179, 179, 181, 181, 181, 205], "frequencies_at_zone_boundary_cm-1": {"L": [86, 86, 90, 90, 120, 121, 129, 129, 136, 136, 142, 147, 150, 150, 154, 154, 160, 168, 168, 171, 171, 173, 183, 198], "X": [110, 110, 113, 113, 121, 121, 122, 134, 134, 137, 138, 141, 141, 149, 150, 161, 167, 169, 169, 169, 169, 173, 188, 193]}, "dispersion_cm-1": {"(ζ, 0, 0)": {"ζ = 0": [0, 0, 0, 101, 101, 101, 105, 105, 105, 120, 120, 122, 122, 122, 136, 136, 136, 179, 179, 179, 181, 181, 181, 205], "ζ = 1/4*": [34, 34, 59, 105, 105, 105, 109, 109, 111, 123, 124, 124, 124, 127, 137, 137, 139, 178, 178, 178, 179, 179, 184, 203], "ζ = 1/2*": [65, 65, 109, 113, 114, 114, 119, 119, 125, 127, 127, 130, 135, 136, 137, 137, 148, 175, 175, 176, 176, 177, 190, 200], "ζ = 3/4*": [91, 91, 119, 119, 120, 124, 124, 130, 130, 133, 136, 140, 140, 146, 146, 150, 157, 171, 171, 171, 171, 174, 192, 195], "ζ = 1": [110, 110, 113, 113, 121, 121, 122, 134, 134, 137, 138, 141, 141, 149, 150, 161, 167, 169, 169, 169, 169, 173, 188, 193]}, "(ζ, ζ, 0)": {"ζ = 0": [0, 0, 0, 101, 101, 101, 105, 105, 105, 120, 120, 122, 122, 122, 136, 136, 136, 179, 179, 179, 181, 181, 181, 205], "ζ = 1/4*": [43, 47, 82, 105, 106, 108, 112, 113, 120, 125, 125, 126, 131, 131, 137, 138, 142, 175, 177, 178, 179, 180, 185, 202], "ζ = 1/2*": [80, 88, 108, 109, 118, 123, 127, 130, 131, 135, 139, 139, 140, 143, 146, 153, 155, 163, 170, 174, 176, 177, 189, 195], "ζ = 3/4*": [106, 109, 113, 116, 119, 119, 128, 129, 134, 138, 139, 143, 144, 153, 154, 159, 164, 166, 169, 170, 170, 172, 189, 191], "ζ = 1": [110, 110, 113, 113, 121, 121, 122, 134, 134, 137, 138, 141, 141, 149, 150, 161, 167, 169, 169, 169, 169, 173, 188, 193]}, "(ζ, ζ, ζ)": {"ζ = 0": [0, 0, 0, 101, 101, 101, 105, 105, 105, 120, 120, 122, 122, 122, 136, 136, 136, 179, 179, 179, 181, 181, 181, 205], "ζ = 1/8*": [27, 27, 53, 103, 103, 103, 108, 108, 111, 123, 123, 123, 125, 125, 137, 137, 138, 178, 178, 179, 180, 180, 182, 204], "ζ = 1/4*": [52, 52, 100, 103, 103, 109, 117, 117, 123, 125, 131, 131, 134, 134, 139, 139, 144, 174, 174, 179, 179, 179, 185, 201], "ζ = 3/8*": [73, 73, 98, 98, 116, 123, 125, 125, 134, 136, 136, 138, 145, 145, 148, 148, 152, 169, 169, 175, 175, 176, 185, 199], "ζ = 1/2": [86, 86, 90, 90, 120, 121, 129, 129, 136, 136, 142, 147, 150, 150, 154, 154, 160, 168, 168, 171, 171, 173, 183, 198]}}, "density_of_states": {"bin_width_cm-1": 20, "percent_of_modes": [0, 0, 1, 2, 4, 15, 28, 19, 22, 8, 0]}, "mean_frequency_cm-1": 142, "mean_frequency_by_element_cm-1": {"Ta": 142, "Ir": 142}, "debye_temperature_of_the_mean_frequency_K": 272, "widest_gap_cm-1": 0, "zero_point_energy_meV_per_atom": 26.3, "vibrational_free_energy_meV_per_atom": {"50 K": 26, "100 K": 22, "200 K": 2, "298 K": -30, "600 K": -171, "1000 K": -418}, "vibrational_entropy_J_per_K_mol_atoms": {"50 K": 2.9, "100 K": 11.9, "200 K": 26.2, "298 K": 35.6, "600 K": 52.7, "1000 K": 65.3}, "isochoric_heat_capacity_J_per_K_mol_atoms": {"50 K": 7.8, "100 K": 17.8, "200 K": 22.8, "298 K": 24.0, "600 K": 24.7, "1000 K": 24.9}, "isochoric_specific_heat_at_298_K_J_per_g_K": 0.126, "mean_on_site_force_constant_N_per_m": {"Ta": 221, "Ir": 238}, "rms_displacement_along_one_axis_at_298_K_Å": {"Ta": 0.049, "Ir": 0.049}, "rms_displacement_along_one_axis_at_0_K_Å": {"Ta": 0.026, "Ir": 0.026}}, "structure": {"cell": {"a": 7.746}, "sites": [["Ta", "4a", 0, 0, 0], ["Ir", "4b", 0.5, 0.5, 0.5], ["Ir", "24d", 0, 0.25, 0.25]], "relaxed_in": "r²SCAN", "starting_structure": "a calculated one from the Alexandria database"}, "ground_state": {"method": "r²SCAN", "program": "dft", "energy_above_hull_meV_per_atom": 44, "magnetic_order": "none"}, "notes_on_the_results": {"notes": ["The zone's boundary is listed only where a wave doubles the cell. The softest mode there has 100% of its kinetic energy on Ir, and moves the atoms mostly across the wavevector. Ir moves furthest.", "The spectrum has no gap wider than 6 cm⁻¹."]}, "run_times": {"this_property": ["r²SCAN single point (8 atoms, 10×10×10 k-mesh): 9 s on 4 vCPUs (Intel Xeon).", "r²SCAN single point, 10 runs: from 26 s (8 atoms, 10×10×10 k-mesh) to 3.6 min (16 atoms, 500 k-points) on 16 vCPUs, summing to 15 min.", "phonopy, phonon spectrum and thermal properties from given force constants (8 atoms): 2 s on 4 vCPUs (AMD EPYC).", "phonopy, phonon density of states from given force constants (8 atoms): 2 s on 4 vCPUs (AMD EPYC).", "phonopy, phonon dispersion from given force constants (8 atoms): 2 s on 4 vCPUs (AMD EPYC).", "Together these used 4.0 vCPU-hours."]}}